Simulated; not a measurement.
{"material": "monolayer SnS on Ta(110)", "family": "contacts to monolayer semiconductors", "design": {"channel": "SnS", "contact": "Ta", "face": null}, "system": "monolayer SnS on Ta(110)", "channel": "SnS", "contact": "Ta", "contact_structure": "bcc", "contact_face": "(110)", "method": "One unstrained sheet on a slab of the contact, relaxed in r²SCAN+rVV10 by our DFT code, with 0.1 eV of Gaussian smearing, from a structure that the learned potential PET-MAD had chosen and relaxed. The Fermi level and the electrostatic potential are from r²SCAN+rVV10 single points in our DFT code. The work of separation is from r²SCAN+rVV10 single points on the whole and its two parts, in our DFT code. The free sheet's HSE06 band edges, from our DFT code, with corrections for spin–orbit coupling and the k-mesh from r²SCAN+rVV10 in VASP 6.6.1 (our patched build), are placed by the electrostatic potential at the sheet's innermost atoms. The values are the cells' weighted mean.", "check_against_measurements": {"summary": "Against published spectra of 18 monolayers on clean conductors (such as those of Bruix et al.), hole barriers were 0.20 eV off (root mean square, and 0.64 at worst), and the change from one channel to another 0.13 eV off, while three monolayer transistors' electron barriers (Xing et al. and Liu et al.) were 0.16 to 0.63 eV under the calculated ones. The change from one contact to another is much less sure: in those spectra it was 0.23 eV off, no better than predicting no change (0.20), and in devices, mostly of thicker flakes that were calculated as one sheet, it was 0.34 eV off against 0.42, a gain that rests on one laboratory's series, with only 5 of 14 large calculated changes measured at half their size or more. One more measured contact gave no result, as its relaxation didn't settle. A later comparison, with one spectrum each of MoSSe, WSSe, PtTe₂, phosphorene, arsenene and PbI₂ (such as that of Sakano et al.), was worse: their hole barriers were 0.38 eV off (0.73 for phosphorene), and a change of channel 0.41 eV, against 0.73 for predicting none. Beyond those, only the dichalcogenides of Mo and W, PtSe₂, InSe and GaSe were compared. The other properties, the metallic compounds and most of the other contacts weren't.", "properties": {"electron barrier": {"bar": "missed, with an error of 0.23 eV in a change of contact in spectra, against 0.20 for predicting no change, though it met the bar in devices and, over all the spectra, for a change of channel", "least_change_taken_as_resolved": "0.45 eV"}, "hole barrier": {"bar": "missed, with an error of 0.23 eV in a change of contact in spectra, against 0.20 for predicting no change, though it met the bar in devices and, over all the spectra, for a change of channel", "least_change_taken_as_resolved": "0.45 eV"}}, "failed": {"a barrier's change between two contacts, against spectra": "an error in a change of 0.23 eV, against a bar of 0.40 and 0.20 for predicting no change, though it beat that against devices"}}, "limits": "This is an ideal, clean and static contact to an undoped sheet, unlike a metal that is evaporated straight onto one. The free sheet's edges are moved rigidly, which leaves out the contact's screening of the gap and the mixing of their states. Barriers read from transistors can be far lower. Only pure Fe, Co and Ni have spin, and no charge density wave is looked for, though a contact's free top layer can relax into one. The sheet can shift one thin slab's work function by up to about 0.3 eV.", "caution": "Some of these results are doubtful; see the notes after them.", "definitions": "The electron barrier is the sheet's conduction edge less the Fermi level, and the hole barrier the Fermi level less its valence edge. The spacing is between the two facing planes of atoms. Each element of the sheet's lower face counts as a plane of its own, and the spacing is to the mean height of whichever lies lower. The work of separation parts the two without letting either relax.", "free_sheet": {"structure": "puckered", "lattice_A": [3.959, 4.351], "ionisation_energy_eV": 5.134, "electron_affinity_eV": 2.996}, "values": {"electron_barrier_eV": 1.095, "hole_barrier_eV": 1.042, "work_function_of_slab_underside_eV": 4.967, "vacuum_level_change_on_adding_sheet_eV": -0.487, "rigid_work_of_separation_J_per_m2": 5.104, "spacing_between_outer_planes_A": 1.734}, "cells": [{"contact_thickness": "4 planes", "contact_strains": [0.0161, -0.0191], "area_A2": 68.9, "weight": 0.5, "values": {"electron_barrier_eV": 1.101, "hole_barrier_eV": 1.037, "work_function_of_slab_underside_eV": 4.962, "vacuum_level_change_on_adding_sheet_eV": -0.481, "rigid_work_of_separation_J_per_m2": 5.076, "spacing_between_outer_planes_A": 1.733}, "largest_force_eV_per_A": 0.026, "structure_from_learned_potential": {"cell_A": [[7.919, 0.0, 0.0], [0.0, 8.701, 0.0], [0.0, 0.0, 26.451]], "symbols": ["Sn", "Sn", "S", "S", "Sn", "Sn", "S", "S", "Sn", "Sn", "S", "S", "Sn", "Sn", "S", "S", "Ta", "Ta", "Ta", "Ta", "Ta", "Ta", "Ta", "Ta", "Ta", "Ta", "Ta", "Ta", "Ta", "Ta", "Ta", "Ta", "Ta", "Ta", "Ta", "Ta", "Ta", "Ta", "Ta", "Ta", "Ta", "Ta", "Ta", "Ta", "Ta", "Ta", "Ta", "Ta", "Ta", "Ta", "Ta", "Ta"], "positions_A": [[8.882, 7.737, 16.724], [10.559, 11.221, 19.34], [8.606, 9.613, 18.822], [9.151, 10.712, 15.505], [6.629, 12.11, 16.309], [10.224, 15.28, 19.316], [8.795, 13.083, 19.451], [9.655, 14.046, 15.727], [11.672, 8.542, 16.285], [14.756, 11.358, 19.213], [12.573, 8.69, 18.573], [14.299, 9.244, 15.724], [11.642, 11.662, 16.467], [14.133, 15.398, 18.583], [12.183, 13.818, 18.699], [14.066, 14.775, 15.808], [5.258, 1.907, 14.01], [2.694, 0.98, 13.88], [0.074, 0.022, 13.987], [5.202, 4.737, 13.939], [2.588, 3.873, 13.968], [-0.055, 2.961, 13.754], [5.326, 7.662, 14.024], [2.686, 6.803, 13.954], [0.0, 5.827, 14.05], [6.599, 0.967, 11.613], [3.959, 0.0, 11.613], [1.32, 7.734, 11.613], [6.599, 3.867, 11.613], [3.959, 2.9, 11.613], [1.32, 1.934, 11.613], [6.599, 6.768, 11.613], [3.959, 5.801, 11.613], [1.32, 4.834, 11.613], [0.0, 0.0, 9.226], [5.279, 7.734, 9.226], [2.64, 6.768, 9.226], [0.0, 2.9, 9.226], [5.279, 1.934, 9.226], [2.64, 0.967, 9.226], [0.0, 5.801, 9.226], [5.279, 4.834, 9.226], [2.64, 3.867, 9.226], [1.32, 7.734, 7.0], [6.599, 6.768, 7.0], [3.959, 5.801, 7.0], [1.32, 1.934, 7.0], [6.599, 0.967, 7.0], [3.959, 8.701, 7.0], [1.32, 4.834, 7.0], [6.599, 3.867, 7.0], [3.959, 2.9, 7.0]]}, "structure_after_dft": {"cell_A": [[7.919, 0.0, 0.0], [0.0, 8.701, 0.0], [0.0, 0.0, 26.451]], "symbols": ["Sn", "Sn", "S", "S", "Sn", "Sn", "S", "S", "Sn", "Sn", "S", "S", "Sn", "Sn", "S", "S", "Ta", "Ta", "Ta", "Ta", "Ta", "Ta", "Ta", "Ta", "Ta", "Ta", "Ta", "Ta", "Ta", "Ta", "Ta", "Ta", "Ta", "Ta", "Ta", "Ta", "Ta", "Ta", "Ta", "Ta", "Ta", "Ta", "Ta", "Ta", "Ta", "Ta", "Ta", "Ta", "Ta", "Ta", "Ta", "Ta"], "positions_A": [[8.927, 7.793, 16.739], [10.705, 11.282, 19.28], [8.671, 9.743, 18.753], [9.194, 10.752, 15.489], [6.677, 12.262, 16.31], [10.269, 15.344, 19.379], [8.942, 13.126, 19.508], [9.635, 14.049, 15.726], [11.731, 8.465, 16.326], [14.818, 11.45, 19.203], [12.781, 8.804, 18.554], [14.327, 9.291, 15.616], [11.698, 11.636, 16.384], [14.243, 15.47, 18.692], [12.25, 13.948, 18.767], [14.114, 14.818, 15.815], [5.257, 1.918, 13.94], [2.716, 0.954, 13.887], [0.098, -0.012, 13.912], [5.176, 4.755, 13.955], [2.583, 3.882, 13.933], [-0.068, 2.953, 13.759], [5.323, 7.656, 13.992], [2.685, 6.794, 13.96], [-0.017, 5.81, 14.023], [6.599, 0.967, 11.59], [3.959, 0.0, 11.59], [1.32, 7.734, 11.59], [6.599, 3.867, 11.59], [3.959, 2.9, 11.59], [1.32, 1.934, 11.59], [6.599, 6.768, 11.59], [3.959, 5.801, 11.59], [1.32, 4.834, 11.59], [0.0, 0.0, 9.268], [5.279, 7.734, 9.268], [2.64, 6.768, 9.268], [0.0, 2.9, 9.268], [5.279, 1.934, 9.268], [2.64, 0.967, 9.268], [0.0, 5.801, 9.268], [5.279, 4.834, 9.268], [2.64, 3.867, 9.268], [1.32, 7.734, 7.022], [6.599, 6.768, 7.022], [3.959, 5.801, 7.022], [1.32, 1.934, 7.022], [6.599, 0.967, 7.022], [3.959, 8.701, 7.022], [1.32, 4.834, 7.022], [6.599, 3.867, 7.022], [3.959, 2.9, 7.022]]}}, {"contact_thickness": "5 planes", "contact_strains": [0.0161, -0.0191], "area_A2": 68.9, "weight": 0.5, "values": {"electron_barrier_eV": 1.09, "hole_barrier_eV": 1.048, "work_function_of_slab_underside_eV": 4.972, "vacuum_level_change_on_adding_sheet_eV": -0.493, "rigid_work_of_separation_J_per_m2": 5.132, "spacing_between_outer_planes_A": 1.736}, "largest_force_eV_per_A": 0.023, "structure_from_learned_potential": {"cell_A": [[7.919, 0.0, 0.0], [0.0, 8.701, 0.0], [0.0, 0.0, 28.883]], "symbols": ["Sn", "Sn", "S", "S", "Sn", "Sn", "S", "S", "Sn", "Sn", "S", "S", "Sn", "Sn", "S", "S", "Ta", "Ta", "Ta", "Ta", "Ta", "Ta", "Ta", "Ta", "Ta", "Ta", "Ta", "Ta", "Ta", "Ta", "Ta", "Ta", "Ta", "Ta", "Ta", "Ta", "Ta", "Ta", "Ta", "Ta", "Ta", "Ta", "Ta", "Ta", "Ta", "Ta", "Ta", "Ta", "Ta", "Ta", "Ta", "Ta", "Ta", "Ta", "Ta", "Ta", "Ta", "Ta", "Ta", "Ta", "Ta"], "positions_A": [[6.377, 6.828, 18.81], [8.892, 10.56, 20.929], [6.964, 8.965, 21.132], [8.777, 9.94, 18.163], [6.397, 12.411, 18.634], [9.519, 15.251, 21.57], [7.288, 12.521, 20.93], [9.021, 13.106, 18.084], [9.286, 7.292, 18.659], [12.922, 10.459, 21.67], [11.487, 8.252, 21.883], [12.297, 9.214, 18.077], [11.528, 11.606, 19.079], [13.236, 15.082, 21.694], [11.271, 13.491, 21.165], [11.793, 14.581, 17.858], [5.326, 1.971, 16.299], [2.638, 0.994, 16.405], [-0.078, -0.098, 16.287], [5.337, 4.85, 16.231], [2.716, 3.889, 16.343], [0.049, 2.827, 16.373], [5.227, 7.742, 16.319], [2.589, 6.83, 16.102], [-0.012, 5.773, 16.362], [6.599, 0.967, 13.966], [3.959, 0.0, 13.966], [1.32, 7.734, 13.966], [6.599, 3.867, 13.966], [3.959, 2.9, 13.966], [1.32, 1.934, 13.966], [6.599, 6.768, 13.966], [3.959, 5.801, 13.966], [1.32, 4.834, 13.966], [0.0, 0.0, 11.612], [5.279, 7.734, 11.612], [2.64, 6.768, 11.612], [0.0, 2.9, 11.612], [5.279, 1.934, 11.612], [2.64, 0.967, 11.612], [0.0, 5.801, 11.612], [5.279, 4.834, 11.612], [2.64, 3.867, 11.612], [1.32, 7.734, 9.221], [6.599, 6.768, 9.221], [3.959, 5.801, 9.221], [1.32, 1.934, 9.221], [6.599, 0.967, 9.221], [3.959, 8.701, 9.221], [1.32, 4.834, 9.221], [6.599, 3.867, 9.221], [3.959, 2.9, 9.221], [2.64, 6.768, 7.0], [0.0, 5.801, 7.0], [5.279, 4.834, 7.0], [2.64, 0.967, 7.0], [0.0, 0.0, 7.0], [5.279, 7.734, 7.0], [2.64, 3.867, 7.0], [0.0, 2.9, 7.0], [5.279, 1.934, 7.0]]}, "structure_after_dft": {"cell_A": [[7.919, 0.0, 0.0], [0.0, 8.701, 0.0], [0.0, 0.0, 28.883]], "symbols": ["Sn", "Sn", "S", "S", "Sn", "Sn", "S", "S", "Sn", "Sn", "S", "S", "Sn", "Sn", "S", "S", "Ta", "Ta", "Ta", "Ta", "Ta", "Ta", "Ta", "Ta", "Ta", "Ta", "Ta", "Ta", "Ta", "Ta", "Ta", "Ta", "Ta", "Ta", "Ta", "Ta", "Ta", "Ta", "Ta", "Ta", "Ta", "Ta", "Ta", "Ta", "Ta", "Ta", "Ta", "Ta", "Ta", "Ta", "Ta", "Ta", "Ta", "Ta", "Ta", "Ta", "Ta", "Ta", "Ta", "Ta", "Ta"], "positions_A": [[6.403, 6.793, 18.738], [8.964, 10.626, 21.036], [6.965, 9.104, 21.098], [8.838, 9.986, 18.169], [6.448, 12.322, 18.679], [9.543, 15.318, 21.549], [7.51, 12.666, 20.9], [9.052, 13.167, 17.967], [9.314, 7.424, 18.658], [12.908, 10.503, 21.73], [11.584, 8.285, 21.886], [12.288, 9.224, 18.083], [11.563, 11.667, 19.097], [13.351, 15.142, 21.643], [11.313, 13.609, 21.101], [11.844, 14.64, 17.844], [5.325, 1.962, 16.313], [2.627, 0.974, 16.377], [-0.092, -0.076, 16.307], [5.354, 4.818, 16.237], [2.739, 3.86, 16.266], [0.049, 2.823, 16.347], [5.227, 7.755, 16.279], [2.576, 6.818, 16.107], [-0.022, 5.79, 16.285], [6.599, 0.967, 13.934], [3.959, 0.0, 13.934], [1.32, 7.734, 13.934], [6.599, 3.867, 13.934], [3.959, 2.9, 13.934], [1.32, 1.934, 13.934], [6.599, 6.768, 13.934], [3.959, 5.801, 13.934], [1.32, 4.834, 13.934], [0.0, 0.0, 11.614], [5.279, 7.734, 11.614], [2.64, 6.768, 11.614], [0.0, 2.9, 11.614], [5.279, 1.934, 11.614], [2.64, 0.967, 11.614], [0.0, 5.801, 11.614], [5.279, 4.834, 11.614], [2.64, 3.867, 11.614], [1.32, 7.734, 9.278], [6.599, 6.768, 9.278], [3.959, 5.801, 9.278], [1.32, 1.934, 9.278], [6.599, 0.967, 9.278], [3.959, 8.701, 9.278], [1.32, 4.834, 9.278], [6.599, 3.867, 9.278], [3.959, 2.9, 9.278], [2.64, 6.768, 7.028], [0.0, 5.801, 7.028], [5.279, 4.834, 7.028], [2.64, 0.967, 7.028], [0.0, 0.0, 7.028], [5.279, 7.734, 7.028], [2.64, 3.867, 7.028], [0.0, 2.9, 7.028], [5.279, 1.934, 7.028]]}}], "notes_on_the_results": {"notes": ["a bond in the sheet has changed by over 10%, so the barriers only say where the free sheet's edges would lie"]}, "run_times": ["starting structure from the learned potential PET-MAD, 2 runs (52 to 61 atoms): 71 to 82 s each on 16 vCPUs (AMD EPYC).", "r²SCAN+rVV10 relaxation in our DFT code, 2 runs (52 to 61 atoms): 201 to 316 s each on 16 vCPUs (AMD EPYC).", "r²SCAN+rVV10 single point in our DFT code, 2 runs (52 to 61 atoms): 120 to 169 s each on 16 vCPUs (Intel Xeon).", "r²SCAN+rVV10 single points on the whole and its two parts in our DFT code, 2 runs (52 to 61 atoms): 61 to 74 s each on 16 vCPUs (AMD EPYC)."]}